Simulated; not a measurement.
{"formula": "TiFeCoIn", "space_group": "F-43m", "property": "relaxed structure and formation energy", "method": {"name": "r²SCAN", "program": "dft", "known_error": "On magnetic metals in our tests, it missed measured formation enthalpies by 0.08 eV per atom and volumes by 2% on average. Its competing phases and elements may have used any of our builds. Put on one zero, their energies agreed within 0.13 meV per atom in nine of ten, but about one magnetic run in fifty ended in another state."}, "notes": ["A learned potential took the relaxation's first steps, and DFT finished it. No distortion of lower symmetry was looked for, except any that an order of spins or orbitals brings, so the crystal may be unstable against one.", "The hull is built from a list of measured and predicted phases of these elements, in the same method. Most of those were relaxed by a learned potential and then loosely by DFT, which in a few left the potential's cell as it was.", "In our tests the cohesive energies of 22 transition metals missed by 0.4 eV per atom on average, and a compound carries its elements' errors in proportion.", "The states at the Fermi level are averaged over about 0.1 eV.", "Our list of phases has no other structure of this formula, so none was compared.", "r²SCAN puts the magnetic metals Cr, Fe and Co too low in energy beside many of their compounds, so one that has been made can seem unstable, most of all where that element is among its competing phases. In our tests, the formation energies of CoSb, Co₂P, Zr₂Co, HfCo₂, FeGe, FeSi and Cr₃Si lay about 0.1 to 0.2 eV per atom above measured ones, but those of Pt's alloys with Cr or Fe (CrPt₃, FePt, FePt₃ and Fe₃Pt) lay about as far below.", "r²SCAN can give a metal moments that are too large, or that the real one lacks, and can choose the wrong order."], "caution": "Some of these results are doubtful; see the notes after them.", "values": {"formation_energy_eV_per_atom": -0.117, "energy_above_hull_meV_per_atom": 152, "cohesive_energy_eV_per_atom": 4.24, "band_gap_eV": 0.0, "states_at_fermi_level_per_eV_per_atom": 0.52, "unenhanced_sommerfeld_coefficient_mJ_per_K2_per_mol_of_atoms": 1.23, "density_g_per_cm3": 8.02, "volume_Å3_per_atom": 14.36, "magnetic_order": "antiferromagnetic", "kind_of_order_is_decided_in_this_method": true, "net_moment_μB_per_formula_unit": 0.0, "dimensions_of_bonding": 3, "is_polar": false, "nearest_neighbours_Å": {"Fe–In": 2.65, "Ti–Co": 2.65, "Ti–Fe": 2.65}, "neighbours": {"Ti": "4 Fe at 2.65 Å, 4 Co at 2.65 Å and 6 In at 3.06 Å", "Fe": "4 In at 2.65 Å, 4 Ti at 2.65 Å and 6 Co at 3.06 Å", "Co": "4 Ti at 2.65 Å, 4 In at 2.65 Å and 6 Fe at 3.06 Å", "In": "4 Fe at 2.65 Å, 4 Co at 2.65 Å and 6 Ti at 3.06 Å"}, "lowest_mixture_of_other_formulas": [{"formula": "Ti2In5", "space_group": "P4/mbm", "share_of_atoms": 0.35, "formation_energy_eV_per_atom": -0.251, "structure_is_from": "the Materials Project"}, {"formula": "Fe9Co7", "space_group": "Pm-3m", "share_of_atoms": 0.313, "formation_energy_eV_per_atom": -0.205, "structure_is_from": "the Materials Project"}, {"formula": "TiCo", "space_group": "Pm-3m", "share_of_atoms": 0.226, "formation_energy_eV_per_atom": -0.408, "structure_is_from": "the Materials Project"}, {"formula": "TiFe2", "space_group": "Fd-3m", "share_of_atoms": 0.111, "formation_energy_eV_per_atom": -0.218, "structure_is_by_analogy": true}], "energy_above_that_mixture_meV_per_atom": 152}, "structure": {"cell": {"a": 6.125}, "sites": [["Ti", "4a", 0, 0, 0], ["Fe", "4c", 0.25, 0.25, 0.25], ["Co", "4d", 0.75, 0.75, 0.75], ["In", "4b", 0.5, 0.5, 0.5]], "relaxed_in": "r²SCAN", "before_relaxation": {"source": "a calculated one from the Open Quantum Materials Database", "space_group": "F-43m", "cell": {"a": 6.02}, "sites": [["Ti", "4a", 0, 0, 0], ["Fe", "4c", 0.25, 0.25, 0.25], ["Co", "4d", 0.75, 0.75, 0.75], ["In", "4b", 0.5, 0.5, 0.5]]}}, "notes_on_the_results": {"notes": ["The formation energy is relative to ω-Ti (lower in r²SCAN than its usual form), ferromagnetic bcc Fe, ferromagnetic fcc Co (lower in r²SCAN than its usual form) and tetragonal In.", "The TiFe₂ in the mixture lies 7 meV per atom below a measured form, which is in space group P6_3/mmc (COD 1539904).", "In its magnetic order, a distortion strains the crystal by up to 1.9%, which is averaged out in the structure that is given."]}, "run_times": {"relaxation_and_ground_state": ["The learned potential PET-OMat, first guess at the structure, which DFT may not use (4 atoms): 6 s on 4 vCPUs (AMD EPYC).", "r²SCAN single point, 2 runs (4 atoms, spin-polarised): 11 s (6×6×6 k-mesh) and 11 s (8×8×8 k-mesh, light settings) on 4 vCPUs (AMD EPYC).", "r²SCAN relaxation (4 atoms, 9×9×9 k-mesh, spin-polarised, 6 steps): 18 s on 4 vCPUs (AMD EPYC).", "r²SCAN relaxation, 3 runs (spin-polarised): from 8 s (4 atoms, 15×15×15 k-mesh, 4 steps) to 17 s (8 atoms, 360 k-points, 6 steps) on 16 vCPUs (AMD EPYC), summing to 40 s.", "r²SCAN single point, 11 runs: from 6 s (4 atoms, 8×8×8 k-mesh, light settings) to 64 s (16 atoms, 128 k-points, spin-polarised, light settings) on 4 vCPUs (AMD EPYC), summing to 4.0 min.", "r²SCAN single point with band energies (8 atoms, 768 k-points, bands at 193 k-points, spin-polarised): 24 s on 16 vCPUs (AMD EPYC).", "Together these used 36 vCPU-minutes."]}}